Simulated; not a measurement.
{"formula": "HfRuPtGa", "space_group": "I-4m2", "property": "Mössbauer parameters", "of": {"nucleus": "99Ru"}, "method": {"name": "r²SCAN", "program": "dft", "known_error": "In our tests its isomer shifts missed 11 measured ones by 0.06 mm/s on average, of a range of 1.9."}, "notes": ["The parameters are for atoms at rest. Velocities are for the γ ray of 89.4 keV. The coupling is eQVzz, for the excited level's tabulated quadrupole moment Q of +231 mb (Stone, IAEA, INDC(NDS)-0833, 2021).", "The isomer shift is against Ru metal, from the density at the nucleus by a straight line that is fitted to the measured shifts of 11 sites. Four of those are complex ions, which we calculated in salts of our own choice. We haven't compared this nucleus's calculated couplings with measured ones.", "Spin–orbit coupling is left out, which can move the gradients at and beside Hf and Pt. In our tests it moved some heavy elements' by next to nothing, and Bi's in Bi₂Se₃ by over half."], "values": {"sites": {"Ru": {"isomer_shift_mm_per_s": -0.45, "quadrupole_coupling_mm_per_s": 0.26, "Vzz_1e21_V_per_m2": 3.37, "asymmetry": 0, "Vzz_axis": "along c"}}}, "structure": {"cell": {"a": 4.205, "c": 7.093}, "sites": [["Hf", "2a", 0, 0, 0], ["Ru", "2c", 0, 0.5, 0.25], ["Pt", "2d", 0, 0.5, 0.75], ["Ga", "2b", 0, 0, 0.5]], "relaxed_in": "r²SCAN", "starting_structure": "a calculated one from the Alexandria database"}, "ground_state": {"method": "r²SCAN", "program": "dft", "energy_above_hull_meV_per_atom": 41, "magnetic_order": "none"}, "notes_on_the_results": {"notes": ["By Löwdin's projections, Ru's d orbitals hold 7.53 electrons, and dxy + dx²−y² − (dxz + dyz)/2 − dz² is −0.09, with z along the axis of Vzz. These counts move charge from anions to cations, so they compare only between sites with like neighbours, and to about 0.03 electron. A positive imbalance makes Vzz more positive, but uneven p orbitals, which aren't counted, often outweigh it."]}, "run_times": {"this_property": ["r²SCAN single point with electric field gradients (4 atoms, 16,000 k-points): 35 s on 16 vCPUs (AMD EPYC).", "r²SCAN single point with electric field gradients (4 atoms, 6,400 k-points): 50 s on 4 vCPUs (AMD EPYC).", "r²SCAN single point (4 atoms, 3,456 k-points): 36 s on 4 vCPUs (AMD EPYC).", "Together these used 15 vCPU-minutes."]}}